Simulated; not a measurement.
{"formula": "In2Cr3O8", "space_group": "C2/m", "property": "magnetic ground state among collinear orders", "method": {"name": "r²SCAN", "program": "dft", "known_error": "On oxides and halides that come out as metals without a U in our tests, it told rightly whether a magnet has a net moment or is an antiferromagnet in 25 of 44, and gave moments to 32 of 38 that have no magnetic order. Its competing phases and elements may have used any of our builds. Put on one zero, their energies agreed within 0.13 meV per atom in nine of ten, but about one magnetic run in fifty ended in another state."}, "notes": ["The moments are spins alone, and a site's is that within a sphere whose radius is about 0.4 of its atom's shortest bond.", "A label such as Cr1 counts that element's sites, in the structure's order.", "Plain r²SCAN's moments in the antiferromagnetic metals that we tested were about right where the measured ones are large, but 1 to 2 μB too high where those are about 2 μB or less. Plain r²SCAN also gives moments, small or large, to many metals that have no magnetic order.", "Without a U, r²SCAN can turn an insulating oxide or halide with moments into a metal."], "caution": "Some of these results are doubtful; see the notes after them.", "structure": {"cell": {"a": 10.593, "b": 5.884, "c": 4.932, "beta": 109.98}, "sites": [["In", "4i", 0.2769, 0, 0.8377], ["Cr", "2a", 0, 0, 0], ["Cr", "4h", 0, 0.2578, 0.5], ["O", "4i", 0.1048, 0, 0.417], ["O", "4i", 0.3987, 0, 0.5756], ["O", "8j", 0.1161, 0.2244, 0.9006]], "relaxed_in": "r²SCAN", "starting_structure": "a calculated one from the Alexandria database"}, "values": {"magnetic_order": "antiferromagnetic", "kind_of_order_is_decided_in_this_method": false, "net_moment_μB_per_formula_unit": 0.0, "site_moments_μB": {"Cr1": [2.34, -2.34], "Cr2": [2.08, -2.08], "O2": [0.06, -0.06]}, "list_of_orders": [{"order": "the ground state's order (spins opposed in none of the Cr2–Cr2 pairs at 2.83 Å, all of the Cr1–Cr2 pairs at 2.91 Å, none at 5.19 Å and all of the Cr2–Cr2 pairs at 5.28 Å)", "energy_meV_per_magnetic_atom": -6.6}, {"order": "spins opposed in none of the Cr2–Cr2 pairs at 2.83 Å, all of the Cr1–Cr2 pairs at 2.91 Å, all at 5.19 Å and none of the Cr2–Cr2 pairs at 5.28 Å", "energy_meV_per_magnetic_atom": -3.7}, {"order": "parallel spins", "energy_meV_per_magnetic_atom": 0}, {"order": "spins opposed in all of the Cr2–Cr2 pairs at 2.83 Å, all of the Cr1–Cr2 pairs at 2.91 Å, half at 5.19 Å and half of the Cr2–Cr2 pairs at 5.28 Å", "energy_meV_per_magnetic_atom": 52}]}, "ground_state": {"method": "r²SCAN", "program": "dft", "energy_above_hull_meV_per_atom": 21}, "notes_on_the_results": {"notes": ["By their coarse meshes of k-points, the list's energies can be several meV off.", "The magnetic order is undecided, since the lowest states are too close to rank with confidence. One of them has a net moment of 2.0 μB per formula unit, and the values are for another. Spins are parallel out to 2.85 Å, and opposed in all of the Cr1–Cr2 pairs at 2.90 Å and in none of the Cr2–Cr2 pairs at 3.03 Å. The spins form alternating (1 0 −1) layers, 2.4 Å apart.", "This is the lowest state found from 15 collinear starts. The list's distances and energies, per Cr, are from rougher runs with fewer k-points, on the structure relaxed from parallel spins. With the two compared states relaxed and with the full k-points, this state lies 11.2 meV per Cr below parallel spins. The list leaves out further states, from +8.8 up."]}}